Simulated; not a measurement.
{"formula": "TiRhSn", "space_group": "P-62m", "property": "magnetic ground state among collinear orders", "method": {"name": "r²SCAN", "program": "dft", "known_error": "On metals with no moment on V to Ni or in an f shell in our tests, it told rightly whether a magnet has a net moment or is an antiferromagnet in 4 of 7, gave moments to 7 of 18 that have no magnetic order, and made weak magnets' moments several times too large. Its competing phases and elements may have used any of our builds. Put on one zero, their energies agreed within 0.13 meV per atom in nine of ten, but about one magnetic run in fifty ended in another state."}, "notes": ["The moments are spins alone, and a site's is that within a sphere whose radius is about 0.4 of its atom's shortest bond.", "A label such as Rh2 counts that element's sites, in the structure's order.", "The values with spin–orbit coupling rest on a further run, with no atom moved and the spins started along c. All the others leave it out.", "The polarisation is averaged over about 0.1 eV.", "r²SCAN puts grey tin, the reference for Sn, about 0.1 eV per atom too far below white tin, the metal (against the real difference in Mehl et al., arXiv:2010.07168). So a metal's formation energy can be about 0.1 eV too high for each Sn atom, as our fit to measured intermetallics also finds, with a wide scatter. That changes its energy above the hull only where elemental Sn is a competing phase."], "caution": "Some of these results are doubtful; see the notes after them.", "structure": {"cell": {"a": 7.497, "c": 3.145}, "sites": [["Ti", "3f", 0.3796, 0, 0], ["Rh", "1a", 0, 0, 0], ["Rh", "2d", "1/3", "2/3", 0.5], ["Sn", "3g", 0.7121, 0, 0.5]], "relaxed_in": "r²SCAN", "starting_structure": "a calculated one from the Alexandria database"}, "values": {"magnetic_order": "ferrimagnetic", "kind_of_order_is_decided_in_this_method": false, "net_moment_μB_per_formula_unit": 0.32, "magnetisation_T": 0.072, "site_moments_μB": {"Ti": [0.47, -0.45], "Rh2": 0.18}, "spin_polarisation_at_fermi_level_percent": 63, "with_spin_orbit": {"sizes_of_spin_moments_μB": {"Ti": 0.46, "Rh": {"from": 0.02, "to": 0.18}}, "net_spin_moment_μB_per_formula_unit": 0.32}, "without_it_on_the_same_k_points": {"sizes_of_spin_moments_μB": {"Ti": 0.46, "Rh": {"from": 0.02, "to": 0.19}}, "net_spin_moment_μB_per_formula_unit": 0.32}, "list_of_orders": [{"order": "the ground state's order (spins opposed in 1/3 of the Rh2–Ti pairs at 2.82 Å)", "energy_meV_per_magnetic_atom": -2.5}, {"order": "parallel spins (0.4 μB on Ti)", "energy_meV_per_magnetic_atom": 0}, {"order": "no moments", "energy_meV_per_magnetic_atom": 18.3}]}, "ground_state": {"method": "r²SCAN", "program": "dft", "energy_above_hull_meV_per_atom": 81}, "notes_on_the_results": {"notes": ["By their coarse meshes of k-points, the list's energies can be several meV off.", "Another structure of this formula, one from Alexandria in space group Cm, lies 73 meV per atom below the crystal.", "The magnetic order is undecided, since the lowest states are too close to rank with confidence. The values are for one of them. Spins are parallel out to 3.15 Å, and opposed in 2/3 of the Ti–Ti pairs at 4.06 Å and in 2/3 at 4.93 Å. DFT often gives a metal weak moments that the real one lacks, so this one's may not be real.", "This is the lowest state found from ten collinear starts. The list's distances and energies, per Ti, are from rougher runs with fewer k-points, on the structure relaxed from parallel spins. With the two compared states relaxed and with the full k-points, this state lies 3.5 meV per Ti below parallel spins.", "In its magnetic order, a distortion shifts atoms by up to 0.02 Å, which is averaged out in the structure that is given.", "The minority spin has a gap of 0.06 eV, with the Fermi level within 0.05 eV of its upper edge."]}}